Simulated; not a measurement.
{"formula": "NaInO2", "space_group": "R-3m", "property": "effective masses", "method": {"name": "r²SCAN without spin–orbit coupling or phonons, as the bare bands' conductivity masses, averaged over each edge's carriers at 300 K", "program": "The DFT code and BoltzTraP2 26.3.1", "known_error": "In our tests against HSE06 with spin–orbit coupling, r²SCAN's mean masses were 8% off for the electrons of 12 semiconductors and 13% off for the holes of nine, which were mostly too light."}, "notes": ["A carrier's mass is the harmonic mean over directions.", "The distance to the next band is the least at one k-point, among the states within 0.1 eV of the edge.", "Coordinates of k are in the reciprocal axes of the conventional cell.", "The remaining notes are on the crystal's structure and ground state.", "The gap in r²SCAN is typically 20 to 30% too narrow, by our tests."], "caution": "The crystal's structure or ground state is in some doubt; see the notes after the results.", "structure": {"cell": {"a": 3.241, "c": 16.317}, "sites": [["Na", "3a", 0, 0, 0], ["In", "3b", 0, 0, 0.5], ["O", "6c", 0, 0, 0.2381]], "relaxed_in": "r²SCAN", "starting_structure": "a calculated one from the Materials Project"}, "values": {"electron_mass_mₑ": 0.31, "electron_masses_by_direction_mₑ": {"in the ab plane": 0.29, "along c": 0.36}, "electron_density_of_states_mass_mₑ": 0.3, "effective_density_of_conduction_states_at_300_K_per_cm3": 4.2e+18, "conduction_bottom_at": "Γ", "distance_to_the_next_conduction_band_eV": 3.9, "hole_mass_mₑ": 3.0, "hole_masses_by_direction_mₑ": {"in the ab plane": 2.1, "along c": 13}, "hole_density_of_states_mass_mₑ": 11, "effective_density_of_valence_states_at_300_K_per_cm3": 8.8e+20, "valence_top_at": "zone-boundary point k = (0, 0, 1.5)", "distance_to_the_next_valence_band_eV": 0.0}, "ground_state": {"method": "r²SCAN", "program": "dft", "energy_above_hull_meV_per_atom": 0, "magnetic_order": "none"}, "notes_on_the_results": {"notes": ["Two bands meet at the valence top.", "The remaining notes are on the crystal's structure and ground state.", "Learned potentials relaxed some other structures of this formula and put them higher, and DFT didn't calculate them, so one may still be lower."]}, "run_times": {"this_property": ["r²SCAN single point with band energies, 6 runs (4 atoms, 196 k-points): from 4 s (bands at 1 k-point) to 8 s (bands at 257 k-points) on 4 vCPUs (AMD EPYC), summing to 35 s.", "BoltzTraP2, band interpolation and Boltzmann transport (4 atoms, 4 bands, 639 irreducible k-points): 20 s on 4 vCPUs (AMD EPYC).", "Together these used 3.7 vCPU-minutes."]}}